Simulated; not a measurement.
{"formula": "Na6W6O19(SeO3)2", "space_group": "C2", "property": "electric field gradients and quadrupole couplings", "method": {"name": "r²SCAN", "program": "dft", "known_error": "In our tests on 74 crystals, 83 quadrupole couplings of various elements lay typically 10% from the measured ones, and within 25% four times in five, though small ones can be far off."}, "notes": ["The gradients are for atoms at rest. Vzz is the tensor's principal value of largest size. A coupling is the size of eQVzz/h, for the isotope's tabulated quadrupole moment Q (Stone, IAEA, INDC(NDS)-0833, 2021). A site's number counts its element's sites in the structure's order.", "Spin–orbit coupling is left out, which can move the gradients at and beside W. In our tests it moved some heavy elements' by next to nothing, and Bi's in Bi₂Se₃ by over half.", "We haven't compared a gradient at W1, W2, W3, W4, W5 and W6 with measurement, so the known error doesn't cover it.", "The remaining notes are on the crystal's structure and ground state.", "The gap in r²SCAN is typically 20 to 30% too narrow, by our tests.", "With spin–orbit coupling a gap in r²SCAN is usually too narrow, so it needn't be nearer the real one than the gap without."], "caution": "Some of these results are doubtful; see the notes after them.", "structure": {"cell": {"a": 42.282, "b": 7.267, "c": 6.753, "beta": 98.68}, "sites": [["Na", "4c", 0.037, 0.0014, 0.3175], ["Na", "4c", 0.0372, 0.5027, 0.2725], ["Na", "4c", 0.1157, 0.5021, 0.0087], ["Na", "4c", 0.1778, 0.5, 0.7589], ["Na", "4c", 0.1824, 0.2192, 0.2553], ["Na", "4c", 0.2484, 0.4442, 0.5503], ["W", "4c", 0.0454, 0.2522, 0.8035], ["W", "4c", 0.0452, 0.7527, 0.8033], ["W", "4c", 0.1078, 0.2551, 0.5283], ["W", "4c", 0.1081, 0.74, 0.5312], ["W", "4c", 0.1814, 0.0003, 0.7279], ["W", "4c", 0.2483, 0.7272, 0.969], ["Se", "4c", 0.1143, 0.0024, 0.0032], ["Se", "4c", 0.1892, 0.6422, 0.2688], ["O", "4c", 0.0054, 0.2991, 0.7242], ["O", "4c", 0.0052, 0.7058, 0.7251], ["O", "4c", 0.0441, 0.0023, 0.7055], ["O", "4c", 0.0475, 0.1991, 0.0569], ["O", "4c", 0.0476, 0.8055, 0.057], ["O", "4c", 0.0601, 0.5022, 0.8506], ["O", "4c", 0.065, 0.2962, 0.5283], ["O", "4c", 0.065, 0.7082, 0.5332], ["O", "4c", 0.1008, 0.1883, 0.8496], ["O", "4c", 0.1014, 0.8156, 0.8521], ["O", "4c", 0.1017, 0.0005, 0.4857], ["O", "4c", 0.112, 0.6864, 0.2877], ["O", "4c", 0.1138, 0.3096, 0.2877], ["O", "4c", 0.1193, 0.4992, 0.6438], ["O", "4c", 0.1522, 0.1875, 0.6405], ["O", "4c", 0.1514, 0.8141, 0.6404], ["O", "4c", 0.1541, 0.0097, 0.9985], ["O", "4c", 0.1729, 0.5006, 0.084], ["O", "4c", 0.1948, 0.4956, 0.4629], ["O", "4c", 0.2013, 0.003, 0.521], ["O", "4c", 0.2061, 0.8023, 0.8767], ["O", "4c", 0.2092, 0.1593, 0.8936], ["O", "4c", 0.23, 0.6708, 0.2366], ["O", "4c", 0.2398, 0.2471, 0.2677], ["O", "4c", 0.2408, 0.4644, 0.9255]], "relaxed_in": "r²SCAN", "starting_structure": "a measured one from the Crystallography Open Database"}, "values": {"sites": {"Na1": {"Vzz_1e21_V_per_m2": 1.14, "asymmetry": 0.53, "Vzz_axis": "at 83° to its shortest bond (to O)", "isotope": "23Na", "quadrupole_coupling_size_MHz": 2.87, "highest_NQR_line_MHz": 1.5}, "Na2": {"Vzz_1e21_V_per_m2": 0.93, "asymmetry": 0.57, "Vzz_axis": "at 73° to its shortest bond (to O)", "isotope": "23Na", "quadrupole_coupling_size_MHz": 2.33, "highest_NQR_line_MHz": 1.23}, "Na3": {"Vzz_1e21_V_per_m2": -0.63, "asymmetry": 0.39, "Vzz_axis": "at 50° to its shortest bond (to O)", "isotope": "23Na", "quadrupole_coupling_size_MHz": 1.58, "highest_NQR_line_MHz": 0.809}, "Na4": {"Vzz_1e21_V_per_m2": -2.28, "asymmetry": 0.19, "Vzz_axis": "towards a neighbouring O", "isotope": "23Na", "quadrupole_coupling_size_MHz": 5.73, "highest_NQR_line_MHz": 2.88}, "Na5": {"Vzz_1e21_V_per_m2": 1.19, "asymmetry": 0.43, "Vzz_axis": "at 85° to its shortest bond (to O)", "isotope": "23Na", "quadrupole_coupling_size_MHz": 2.99, "highest_NQR_line_MHz": 1.54}, "Na6": {"Vzz_1e21_V_per_m2": -1.02, "asymmetry": 0.44, "Vzz_axis": "towards a neighbouring O", "isotope": "23Na", "quadrupole_coupling_size_MHz": 2.57, "highest_NQR_line_MHz": 1.32}, "W1": {"Vzz_1e21_V_per_m2": 19.8, "asymmetry": 0.23}, "W2": {"Vzz_1e21_V_per_m2": 21.8, "asymmetry": 0.02}, "W3": {"Vzz_1e21_V_per_m2": 22.4, "asymmetry": 0.4}, "W4": {"Vzz_1e21_V_per_m2": 20.7, "asymmetry": 0.81}, "W5": {"Vzz_1e21_V_per_m2": 26.3, "asymmetry": 0.68}, "W6": {"Vzz_1e21_V_per_m2": -9.13, "asymmetry": 0.89}, "Se1": {"Vzz_1e21_V_per_m2": -37.6, "asymmetry": 0.12}, "Se2": {"Vzz_1e21_V_per_m2": -35.9, "asymmetry": 0.3}, "O1": {"Vzz_1e21_V_per_m2": 2.65, "asymmetry": 0.46, "isotope": "17O", "quadrupole_coupling_size_MHz": 1.64, "highest_NQR_line_MHz": 0.474}, "O2": {"Vzz_1e21_V_per_m2": 2.64, "asymmetry": 0.55, "isotope": "17O", "quadrupole_coupling_size_MHz": 1.64, "highest_NQR_line_MHz": 0.466}, "O3": {"Vzz_1e21_V_per_m2": 5.55, "asymmetry": 0.25, "isotope": "17O", "quadrupole_coupling_size_MHz": 3.44, "highest_NQR_line_MHz": 1.02}, "O4": {"Vzz_1e21_V_per_m2": 3.09, "asymmetry": 0.51, "isotope": "17O", "quadrupole_coupling_size_MHz": 1.91, "highest_NQR_line_MHz": 0.549}, "O5": {"Vzz_1e21_V_per_m2": 3.3, "asymmetry": 0.58, "isotope": "17O", "quadrupole_coupling_size_MHz": 2.04, "highest_NQR_line_MHz": 0.579}, "O6": {"Vzz_1e21_V_per_m2": 5.61, "asymmetry": 0.26, "isotope": "17O", "quadrupole_coupling_size_MHz": 3.47, "highest_NQR_line_MHz": 1.03}, "O7": {"Vzz_1e21_V_per_m2": 1.66, "asymmetry": 0.46, "isotope": "17O", "quadrupole_coupling_size_MHz": 1.02, "highest_NQR_line_MHz": 0.296}, "O8": {"Vzz_1e21_V_per_m2": 1.75, "asymmetry": 0.24, "isotope": "17O", "quadrupole_coupling_size_MHz": 1.08, "highest_NQR_line_MHz": 0.32}, "O9": {"Vzz_1e21_V_per_m2": 13.6, "asymmetry": 0.22, "isotope": "17O", "quadrupole_coupling_size_MHz": 8.43, "highest_NQR_line_MHz": 2.51}, "O10": {"Vzz_1e21_V_per_m2": 13.8, "asymmetry": 0.19, "isotope": "17O", "quadrupole_coupling_size_MHz": 8.52, "highest_NQR_line_MHz": 2.54}, "O11": {"Vzz_1e21_V_per_m2": 4.3, "asymmetry": 0.68, "isotope": "17O", "quadrupole_coupling_size_MHz": 2.66, "highest_NQR_line_MHz": 0.744}, "O12": {"Vzz_1e21_V_per_m2": -2.28, "asymmetry": 0.54, "isotope": "17O", "quadrupole_coupling_size_MHz": 1.41, "highest_NQR_line_MHz": 0.403}, "O13": {"Vzz_1e21_V_per_m2": -2.16, "asymmetry": 0.16, "isotope": "17O", "quadrupole_coupling_size_MHz": 1.34, "highest_NQR_line_MHz": 0.399}, "O14": {"Vzz_1e21_V_per_m2": 4.97, "asymmetry": 0.09, "isotope": "17O", "quadrupole_coupling_size_MHz": 3.07, "highest_NQR_line_MHz": 0.921}, "O15": {"Vzz_1e21_V_per_m2": 4.28, "asymmetry": 0.78, "isotope": "17O", "quadrupole_coupling_size_MHz": 2.65, "highest_NQR_line_MHz": 0.726}, "O16": {"Vzz_1e21_V_per_m2": 4.69, "asymmetry": 0.52, "isotope": "17O", "quadrupole_coupling_size_MHz": 2.9, "highest_NQR_line_MHz": 0.831}, "O17": {"Vzz_1e21_V_per_m2": 14.5, "asymmetry": 0.17, "isotope": "17O", "quadrupole_coupling_size_MHz": 8.96, "highest_NQR_line_MHz": 2.67}, "O18": {"Vzz_1e21_V_per_m2": 13.9, "asymmetry": 0.17, "isotope": "17O", "quadrupole_coupling_size_MHz": 8.6, "highest_NQR_line_MHz": 2.57}, "O19": {"Vzz_1e21_V_per_m2": 14.1, "asymmetry": 0.08, "isotope": "17O", "quadrupole_coupling_size_MHz": 8.75, "highest_NQR_line_MHz": 2.62}, "O20": {"Vzz_1e21_V_per_m2": -1.34, "asymmetry": 0.68, "isotope": "17O", "quadrupole_coupling_size_MHz": 0.829, "highest_NQR_line_MHz": 0.231}, "O21": {"Vzz_1e21_V_per_m2": -4.22, "asymmetry": 0.99, "isotope": "17O", "quadrupole_coupling_size_MHz": 2.61, "highest_NQR_line_MHz": 0.693}, "O22": {"Vzz_1e21_V_per_m2": 4.14, "asymmetry": 0.52, "isotope": "17O", "quadrupole_coupling_size_MHz": 2.57, "highest_NQR_line_MHz": 0.734}, "O23": {"Vzz_1e21_V_per_m2": 12.9, "asymmetry": 0.31, "isotope": "17O", "quadrupole_coupling_size_MHz": 8.02, "highest_NQR_line_MHz": 2.36}, "O24": {"Vzz_1e21_V_per_m2": -2.91, "asymmetry": 0.26, "isotope": "17O", "quadrupole_coupling_size_MHz": 1.8, "highest_NQR_line_MHz": 0.533}, "O25": {"Vzz_1e21_V_per_m2": 4.53, "asymmetry": 0.89, "isotope": "17O", "quadrupole_coupling_size_MHz": 2.8, "highest_NQR_line_MHz": 0.755}}}, "ground_state": {"method": "r²SCAN", "program": "dft", "energy_above_hull_meV_per_atom": 0, "magnetic_order": "none"}, "notes_on_the_results": {"notes": ["Where the asymmetry is near 1, Vzz's sign and axis say little.", "The remaining notes are on the crystal's structure and ground state.", "The ground state's band edges weren't searched for again with spin–orbit coupling, so its gap with that may be too wide."]}, "run_times": {"this_property": ["r²SCAN single point with electric field gradients (78 atoms, 40 k-points): 52 s on 16 vCPUs (AMD EPYC)."]}}